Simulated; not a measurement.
{"formula": "ZnGa2TeS3", "space_group": "P1", "property": "band gap under pressure", "method": {"name": "r²SCAN, from cells of slightly less and more volume with the shape and atoms relaxed, at 0 K", "program": "dft", "known_error": "In our tests of r²SCAN on nine mostly stiff crystals without moments, the gap's dE/d ln V was on average 1.0 eV from the measured one and its dE/dP 7 meV per GPa, though a soft crystal's error per GPa can be many times that."}, "notes": ["The slopes leave out spin–orbit coupling, which can change them.", "The remaining notes are on the crystal's structure and ground state.", "The gap in r²SCAN is typically 20 to 30% too narrow, by our tests."], "structure": {"cell": {"a": 5.481, "b": 5.557, "c": 6.489, "alpha": 112.6, "beta": 112.85, "gamma": 92.03}, "sites": [["Zn", "1a", 0, 0, 0], ["Ga", "1a", 0.5234, 0.4839, 0.0059], ["Ga", "1a", 0.7853, 0.2654, 0.5238], ["Te", "1a", 0.3832, 0.8587, 0.2974], ["S", "1a", 0.1449, 0.1357, 0.7565], ["S", "1a", 0.6459, 0.6112, 0.7554], ["S", "1a", 0.8855, 0.3678, 0.2513]], "relaxed_in": "r²SCAN", "starting_structure": "a calculated one from the Open Quantum Materials Database"}, "values": {"gap_slope_with_pressure_meV_per_GPa": 73.9, "gap_slope_with_log_volume_eV": -3.46, "least_direct_gap_slope_with_log_volume_eV": -3.46, "hydrostatic_bulk_modulus_GPa": 46.8}, "ground_state": {"method": "r²SCAN", "program": "dft", "energy_above_hull_meV_per_atom": 31, "band_gap_eV": 2.15, "band_gap_with_spin_orbit_eV": 2.1, "magnetic_order": "none"}, "notes_on_the_results": {"notes": ["With 2% less and more volume (steps of 0.02 in ln V), and the shape and atoms relaxed, the pressure changes by +0.97 and −0.90 GPa, which is a bulk modulus of 46.8 GPa. Each 1% of volume changes a by 0.35%, b by 0.36% and c by 0.22%, and the angles too.", "The r²SCAN gap changes by +66 meV when squeezed and by −72 meV when stretched, so dE/d ln V is −3.46 eV and dE/dP is 73.9 meV per GPa.", "The gap stays direct, so the least direct gap has nearly the same slope."]}, "run_times": {"this_property": ["r²SCAN relaxation in a fixed cell, 9 runs (7 atoms, 294 k-points): from 12 s (3 steps) to 41 s (5 steps) on 16 vCPUs (AMD EPYC), summing to 3.9 min.", "r²SCAN single point with band energies, 3 runs (7 atoms, bands at 124 k-points): from 23 s (64 k-points) to 24 s (4×4×4 k-mesh) on 4 vCPUs (AMD EPYC), summing to 71 s.", "Together these used 68 vCPU-minutes."]}}